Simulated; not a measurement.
{"formula": "Rb3PtH5", "space_group": "P4/mbm", "property": "Bader charges", "method": {"name": "r²SCAN, with Bader's analysis of the density", "program": "our DFT code", "known_error": "In our tests on over 100 crystals, our DFT code's and VASP's mean charges of an element differed by 0.01 e in the median, and by about 0.3 e at most, in perchlorates, where our DFT code's match a calculation with all the electrons."}, "notes": ["Sites are numbered by element in the order of the structure's list, and are given only where an element's atoms differ by 0.05 e or more.", "A Bader charge is not an oxidation state: in a salt it's usually smaller, and in an alloy it also counts how the atoms share the space.", "Our own script averages the atoms' charges, and gives any maximum of the density on a bond between two like atoms of a non-metal or metalloid to those atoms.", "The values leave out spin–orbit coupling.", "The remaining notes are on the crystal's structure and ground state.", "The gap in r²SCAN is typically 20 to 30% too narrow, by our tests."], "values": {"mean_charges_e": {"Rb": 0.8, "Pt": -0.22, "H": -0.44}, "charges_of_unlike_sites_e": {"H1": -0.76, "H2": -0.35}, "mean_basin_volumes_Å3": {"Rb": 28.9, "Pt": 31.5, "H": 12.0}}, "structure": {"cell": {"a": 7.733, "c": 5.961}, "sites": [["Rb", "2a", 0, 0, 0], ["Rb", "4h", 0.184, 0.684, 0.5], ["Pt", "2d", 0, 0.5, 0], ["H", "2b", 0, 0, 0.5], ["H", "8k", 0.3921, 0.8921, 0.1928]], "relaxed_in": "r²SCAN", "starting_structure": "a calculated one from the Materials Project"}, "ground_state": {"method": "r²SCAN", "program": "our DFT code", "energy_above_hull_meV_per_atom": 4, "magnetic_order": "none"}, "run_times": {"this_property": ["Our DFT code, r²SCAN single point with Bader charges (18 atoms, 175 k-points): 14 s on 4 vCPUs (AMD EPYC)."]}}